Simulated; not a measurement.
{"formula": "Cr5Al2C3", "space_group": "R-3m", "property": "surface energy and work function", "of": {"face": "(1 0 -1 1)", "terminations": ["Cr, with C at 0.91 Å, Al at 1.56 Å, Cr at 1.82 Å and Cr at 2.27 Å beneath it as cut", "Al, with Cr at 0.71 Å, Cr at 0.91 Å, C at 1.50 Å, C at 1.82 Å and Cr at 2.28 Å beneath it as cut"]}, "method": {"name": "r²SCAN on a slab", "program": "dft"}, "notes": ["The cut isn't flat, but goes round some atoms.", "The cut breaks 36.5 Cr–Cr (2.69 to 2.90 Å), 13.7 Cr–C (1.96 to 2.05 Å), 11.4 Cr–Al (2.67 to 2.71 Å) and 9.1 Al–Al (2.86 Å) bonds per nm², for the two new faces together.", "The slab's two sides differ, so its energy and stress are their means, and any pair of numbers is in the order of the terminations.", "The slab is bare and stoichiometric. A learned potential (PET-OMat) chose its cut and starting positions, from which r²SCAN relaxed it, with its middle held.", "The remaining notes are on the crystal's structure and ground state.", "r²SCAN puts the magnetic metals Cr, Fe and Co too low in energy beside many of their compounds, so one that has been made can seem unstable, most of all where that element is among its competing phases.", "r²SCAN can give a metal moments that are too large, or that the real one lacks, and can choose the wrong order."], "caution": "Some of these results are doubtful; see the notes after them.", "structure": {"cell": {"a": 2.858, "c": 45.959}, "sites": [["Cr", "3a", 0, 0, 0], ["Cr", "6c", 0, 0, 0.1904], ["Cr", "6c", 0, 0, 0.2822], ["Al", "6c", 0, 0, 0.0974], ["C", "3b", 0, 0, 0.5], ["C", "6c", 0, 0, 0.3604]], "relaxed_in": "r²SCAN", "starting_structure": "a calculated one, made by putting other elements into a structure from the Materials Project or the Crystallography Open Database and relaxing it with the learned potential PET-OMat", "slab": {"atoms": 100, "thickness_A": 12.4, "surface_cell": {"a": 5.71, "b": 15.4, "gamma": 84.9}}}, "values": {"mean_surface_energy_J_per_m2": null, "work_function_eV": null}, "ground_state": {"method": "r²SCAN", "program": "dft", "energy_above_hull_meV_per_atom": 18, "magnetic_order": "antiferromagnetic"}, "notes_on_the_results": {"notes": ["The slab, or the cell that it's set against, may not have kept the crystal's state of spins and orbitals. So its figures are unreliable, and none is given as a value.", "The remaining notes are on the crystal's structure and ground state.", "In its magnetic order, a distortion strains the crystal by up to 0.3% and shifts atoms by up to 0.09 Å, which is averaged out in the structure that is given."], "on_the_method": {"known_error": "None applies, since it gives no value."}}, "run_times": {"this_property": ["The learned potential PET-OMat, first guess at the structure, which DFT may not use (20 atoms): 9 s on 4 vCPUs (AMD EPYC).", "The learned potential PET-OMat, screening and relaxations of candidate slabs, 5 runs: from 8 s (at most 96 atoms) to 1.9 min (at most 159 atoms, 4 faces) on 16 vCPUs (AMD EPYC), summing to 5.6 min.", "r²SCAN relaxation in a fixed cell, 3 runs (spin-polarised, cell with vacuum): from 66 s (20 atoms, 104 k-points, 6 steps) to 24 min (100 atoms, 21 k-points, 11 steps) on 16 vCPUs (Intel Xeon), summing to 39 min.", "r²SCAN single point, 6 runs (spin-polarised): from 49 s (20 atoms, 209 k-points, cell with vacuum) to 19 min (100 atoms, 40 k-points, cell with vacuum) on 16 vCPUs (Intel Xeon), summing to 28 min.", "Together these used 19 vCPU-hours.", "These runs were for 3 cuts of its faces together."]}}